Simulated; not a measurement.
{"formula": "KBN2H6", "space_group": "P2_1", "property": "Seebeck coefficient against doping and temperature", "of": {"carriers": "holes"}, "method": {"name": "Boltzmann equation at a constant relaxation time, on HSE06's bands with spin–orbit coupling, as our own script fitted them to its levels and r²SCAN's", "program": "The DFT code and BoltzTraP2 26.3.1", "known_error": "In our only tests with gaps over 1 eV in r²SCAN, on three oxides and TiCoSb, whose gaps reach 2.2 eV, it fell short of all 14 measured coefficients, typically by a third."}, "notes": ["BoltzTraP2 interpolated the bands from 270 k-points that symmetry leaves distinct, and misses further points near the edges by about 1 meV.", "Each mass is that of one parabolic band with as many holes and the same conductivity or Seebeck coefficient.", "The values without an axis are for grains of all orientations side by side. In so low a symmetry the axes are the conductivity's principal ones, which are found anew at each doping and temperature.", "While one sign of carrier conducts, the coefficient depends on how the relaxation time changes with energy, and not on its length. The second set of values has scattering in proportion to the density of states, which in doped crystals missed measurements by more, nearly always falling short, and sometimes had the wrong sign.", "Doping only moves the Fermi level in the static crystal's bands, which is crude at 10²¹ per cm³. Phonon drag and polarons are left out, and whether the crystal can be so doped or so heated isn't calculated.", "The remaining notes are on the crystal's structure and ground state.", "The gap in r²SCAN+rVV10 is typically 20 to 30% too narrow, by our tests."], "caution": "Some of these results are doubtful; see the notes after them.", "structure": {"cell": {"a": 5.607, "b": 6.34, "c": 5.451, "beta": 109.53}, "sites": [["K", "2a", 0.23, 0, 0.1297], ["B", "2a", 0.3913, 0.5028, 0.2089], ["N", "2a", 0.0598, 0.6345, 0.3695], ["N", "2a", 0.1866, 0.446, 0.3259], ["H", "2a", 0.1036, 0.0911, 0.6015], ["H", "2a", 0.1679, 0.7065, 0.5377], ["H", "2a", 0.26, 0.3681, 0.4984], ["H", "2a", 0.2959, 0.5616, -0.0193], ["H", "2a", 0.4743, 0.8484, 0.7847], ["H", "2a", 0.4688, 0.1484, 0.6714]], "relaxed_in": "r²SCAN+rVV10", "starting_structure": "a calculated one from the Materials Cloud three-dimensional crystals database, as copied in the data set Massive Atomic Diversity"}, "values": {"net_doping_per_cm3": [1e+18, 1e+19, 1e+20, 1e+21], "seebeck_coefficient_microvolt_per_K": {"300 K": [771, 573, 376, 184], "600 K": [834, 636, 437, 240], "900 K": [861, 662, 464, 265]}, "seebeck_coefficient_with_scattering_by_density_of_states_microvolt_per_K": {"300 K": [730, 532, 336, 162], "600 K": [836, 638, 440, 249], "900 K": [881, 683, 484, 288]}, "seebeck_coefficient_by_axis_microvolt_per_K": {"best conducting": {"300 K": [798, 599, 402, 208], "600 K": [849, 651, 452, 252], "900 K": [864, 666, 467, 266]}, "second": {"300 K": [758, 560, 362, 172], "600 K": [833, 635, 436, 241], "900 K": [873, 674, 476, 279]}, "third": {"300 K": [742, 544, 346, 150], "600 K": [788, 590, 391, 190], "900 K": [812, 613, 415, 214]}}, "conductivity_over_relaxation_time_1e18_per_ohm_m_s": {"300 K": [0.0045, 0.045, 0.45, 4.2], "600 K": [0.0039, 0.039, 0.39, 3.8], "900 K": [0.0036, 0.036, 0.36, 3.5]}, "conductivity_over_relaxation_time_by_axis_1e18_per_ohm_m_s": {"best conducting": {"300 K": [0.0056, 0.056, 0.56, 5.8], "600 K": [0.0058, 0.058, 0.58, 5.8], "900 K": [0.0056, 0.056, 0.56, 5.6]}, "second": {"300 K": [0.005, 0.05, 0.49, 4.5], "600 K": [0.004, 0.04, 0.4, 3.9], "900 K": [0.0038, 0.038, 0.38, 3.7]}, "third": {"300 K": [0.0028, 0.028, 0.28, 2.4], "600 K": [0.0018, 0.018, 0.18, 1.6], "900 K": [0.0013, 0.013, 0.13, 1.2]}}, "fermi_level_below_the_valence_band_top_eV": {"300 K": [-0.17, -0.11, -0.05, 0.02], "600 K": [-0.39, -0.27, -0.15, -0.03], "900 K": [-0.63, -0.45, -0.27, -0.08]}, "conductivity_mass_in_electron_masses": {"300 K": [6.3, 6.3, 6.3, 6.6], "600 K": [7.3, 7.3, 7.3, 7.5], "900 K": [7.9, 7.9, 7.9, 8.0]}, "seebeck_mass_in_electron_masses": {"300 K": [8.6, 8.6, 8.6, 8.4], "600 K": [7.0, 7.0, 7.0, 6.7], "900 K": [5.7, 5.7, 5.7, 5.5]}, "highest_power_factor_over_relaxation_time_1e10_W_per_m_K2_s": {"300 K": 14, "600 K": 22, "900 K": 25}, "doping_at_that_power_factor_per_cm3": {"300 K": 1e+21, "600 K": 1e+21, "900 K": 1e+21}, "seebeck_coefficient_at_that_power_factor_microvolt_per_K": {"300 K": 184, "600 K": 240, "900 K": 265}, "gap_of_these_bands_eV": 5.99}, "ground_state": {"method": "r²SCAN+rVV10", "program": "dft", "energy_above_hull_meV_per_atom": 211, "magnetic_order": "none"}, "notes_on_the_results": {"notes": ["The holes are so heavy that they may hop rather than move in bands, which the calculation assumes.", "The bands are r²SCAN's, corrected by a fit to HSE06's own levels at 62 k-points. Near the edges the fit misses a point that is left out of it by about 1 meV, on average.", "The bands have a gap of 5.99 eV, against a gap of 5.07 eV in r²SCAN with spin–orbit coupling.", "Within 0.3 eV of their top, the valence bands have maxima at a point near k = (0.19, 0, −0.25) (2 valleys) and at the zone-boundary point k = (0, 0.5, 0) (one valley, in one spin–orbit branch, 0.12 eV lower). Here k is in the reciprocal axes of the conventional cell. Valleys with a barrier of under 15 meV between them count as one. Where the coupling parts the spins, a valley that is named for a point may lie beside it.", "The highest power factor is sought among the dopings of 10¹⁷ to 10²¹ per cm³ that give the coefficient the carriers' own sign, and leave the Fermi level within 0.5 eV of the gap. At 300, 600 and 900 K it is still rising at one of those limits.", "The remaining notes are on the crystal's structure and ground state.", "The crystal's relaxation moved far from the starting structure.", "The crystal's strongest bonds, judged by their lengths, formed layers before its relaxation, and now form a three-dimensional network."]}, "run_times": {"this_property": ["r²SCAN single point (20 atoms, 48 k-points): 10 s on 4 vCPUs (AMD EPYC).", "r²SCAN single point (20 atoms, 192 k-points): 7 s on 16 vCPUs (AMD EPYC).", "r²SCAN single point with band energies (20 atoms, 48 k-points, bands at 121 k-points): 10 s on 16 vCPUs (AMD EPYC).", "r²SCAN single point with band energies, 2 runs (20 atoms, 48 k-points): 11 s (bands at 26 k-points) and 13 s (bands at 35 k-points) on 4 vCPUs (AMD EPYC).", "r²SCAN+SOC single point with band energies, 6 runs (20 atoms, 48 k-points): from 4 s (bands at 4 k-points) to 32 s (bands at 215 k-points) on 16 vCPUs, summing to 90 s.", "Gaussian-process model of a hybrid's correction to the bands, 3 runs: 1 to 3 s each on 4 vCPUs (AMD EPYC), summing to 5 s.", "HSE06+SOC single point with band energies, 2 runs (20 atoms, 36 k-points, light settings): 2.0 min (bands at 20 k-points) and 2.7 min (bands at 28 k-points) on 16 vCPUs (Intel Xeon).", "BoltzTraP2, band interpolation and Boltzmann transport (20 atoms, 12 bands, 270 irreducible k-points): 7 s on 4 vCPUs (AMD EPYC).", "BoltzTraP2, band interpolation and search for valleys (20 atoms, 12 bands, 270 irreducible k-points): 3 s on 4 vCPUs (AMD EPYC).", "Together these used 1.8 vCPU-hours."]}}